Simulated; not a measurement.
{"formula": "MnPd2Sn4", "space_group": "R-3m", "property": "altermagnetism and spin splitting", "method": {"name": "r²SCAN", "program": "dft", "known_error": "Its classing of a given order agreed with a second analysis for all 137 antiferromagnets in our tests, so it is as sure as the calculated order and structure."}, "notes": ["The values leave out spin–orbit coupling.", "The remaining notes are on the crystal's structure and ground state.", "r²SCAN puts grey tin, the reference for Sn, about 0.1 eV per atom too far below white tin, the metal (against the real difference in Mehl et al., arXiv:2010.07168). So a metal's formation energy can be about 0.1 eV too high for each Sn atom, as our fit to measured intermetallics also finds, with a wide scatter. That changes its energy above the hull only where elemental Sn is a competing phase.", "r²SCAN can give a metal moments that are too large, or that the real one lacks, and can choose the wrong order."], "values": {"is_altermagnet": false, "largest_spin_moment_within_a_sphere_μB": 3.97}, "structure": {"cell": {"a": 4.356, "c": 27.633}, "sites": [["Mn", "3a", 0, 0, 0], ["Pd", "6c", 0, 0, 0.0962], ["Sn", "6c", 0, 0, 0.2005], ["Sn", "6c", 0, 0, 0.3846]], "relaxed_in": "r²SCAN", "starting_structure": "a calculated one from the Alexandria database"}, "ground_state": {"method": "r²SCAN", "program": "dft", "energy_above_hull_meV_per_atom": 12, "magnetic_order": "antiferromagnetic"}, "notes_on_the_results": {"notes": ["In the calculated order, spins are parallel out to 8.71 Å, and opposed in all of the Mn–Mn pairs at 9.55 Å and in all at 10.49 Å. The real crystal's pattern can be another.", "It isn't an altermagnet, since a translation takes one spin's atoms to the other's, which makes the two spins' bands the same at every k-point. None of the orders that were searched is one."]}}